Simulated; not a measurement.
{"formula": "Sr4Zr3O10", "space_group": "I4/mmm", "property": "large polarons", "method": {"name": "r²SCAN, by Fröhlich's model and Feynman's solution of it, from the band masses, the Born charges and the vibrations at Γ", "program": "dft", "known_error": "In our tests on six simple semiconductors and halides, the electrons' coupling lay within 20% of the value that follows from measurements in five (listed by Devreese, arXiv:cond-mat/0004497) and was half of it in CuCl (whose measured phonon we took from memory), and holes, edges of d or f bands and compounds of Pb, Bi or Po weren't tested."}, "notes": ["The remaining notes are on the crystal's structure and ground state.", "The gap in r²SCAN is typically 20 to 30% too narrow, by our tests."], "caution": "Some of these results are doubtful; see the notes after them.", "structure": {"cell": {"a": 4.142, "c": 29.234}, "sites": [["Sr", "4e", 0, 0, 0.2958], ["Sr", "4e", 0, 0, 0.4302], ["Zr", "2a", 0, 0, 0], ["Zr", "4e", 0, 0, 0.1428], ["O", "4c", 0, 0.5, 0], ["O", "4e", 0, 0, 0.071], ["O", "4e", 0, 0, 0.2138], ["O", "8g", 0, 0.5, 0.1413]], "relaxed_in": "r²SCAN", "starting_structure": "a calculated one from the Alexandria database"}, "values": {"electron_frohlich_coupling": null, "electron_polaron_binding_meV": null, "electron_polaron_mass_m_e": null, "hole_frohlich_coupling": null, "hole_polaron_binding_meV": null, "hole_polaron_mass_m_e": null, "mean_longitudinal_polar_phonon_meV": null}, "ground_state": {"method": "r²SCAN", "program": "dft", "energy_above_hull_meV_per_atom": 40, "magnetic_order": "none"}, "notes_on_the_results": {"notes": ["A vibration at Γ is imaginary, at 48i cm⁻¹, so the crystal would distort. That vibration's kinetic energy is 55% Sr and 43% O. The model can't be solved with that vibration. ε∞, which doesn't depend on the vibrations, is 4.05.", "The remaining notes are on the crystal's structure and ground state.", "Another structure of this formula, one from the Materials Project in space group Pbca, lies 35 meV per atom below the crystal."]}, "run_times": {"this_property": ["r²SCAN DFPT Γ-point phonons, permittivity and Born charges with their ground state (17 atoms, 49 k-points, further k-points of its own for the field's response): 36 s on 16 vCPUs (AMD EPYC).", "r²SCAN single point with band energies, 2 runs (17 atoms, 49 k-points): 17 s (bands at 42 k-points) and 19 s (bands at 49 k-points) on 4 vCPUs (AMD EPYC).", "Together these used 12 vCPU-minutes."]}}